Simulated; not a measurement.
{"series": "A molecule breaks one of a surface atom's bonds (the proton's relay: none; the surface: Si₀.₅Ge₀.₅(100)-(2×1), with one F on each dimer atom; the site: 3; the bond: to *Si (a back bond); the atom's end groups: F₂; the atom's bonds to the solid: 2; the earlier steps: 1 × F₂)", "what_changes": "the etchant", "about": "These values are gathered from the members' own records, and the series may have further members that aren't given here. A pair of members is compared in the methods that have both. The methods disagree on it if two put it in opposite orders, each by more than any stated margin, and it's otherwise too close to tell if one is within that margin. Signs are counted likewise. A percentage is null where the mean size is within the margin. Agreement between methods doesn't show that they're right.", "quantities": [{"quantity": "the reaction energy, in eV", "methods_and_checks": [{"for": ["F₂"], "about": "Plane-wave PAW DFT on slabs in the DFT code, with no zero-point terms. A learned potential proposed the structures, r²SCAN+rVV10 converged them, and any other method is a single point on those. Where 17 saddles from the same search were set against experiments, mostly for small molecules on silicon and metals, r²SCAN+rVV10's energy from the gas was off by 0.38 eV on average (70% of their mean size), and too low in 16. Against seven measured activation energies of eliminations from silanes, halodisilanes and germanes in the gas, r²SCAN+rVV10 with zero-point terms was off by 0.18 eV on average (8%), and missed our mark on the changes between like reactions (0.28 eV off, or about 100% of their mean size). On those molecules ωB97M-V (7%) and CCSD(T) (5%) met our marks. The highest step of one atom's removal didn't predict the measured activation energies of eight whole etches of Si and SiO₂, and missed our mark. Three of those, all by halogens or their atoms, had a stage for which no path to a stable product was found, and the other five were off by 0.8 eV on average (about 80%). RPBE has no dispersion term, so can put a state that dispersion binds, as it does a large adsorbed molecule, far too high. The methods' agreement is therefore also counted without it."}, {"for": ["HF"], "about": "Plane-wave PAW DFT on slabs in the DFT code, with no zero-point terms. A learned potential proposed the structures, r²SCAN+rVV10 converged them, and any other method is a single point on those. Where 17 saddles from the same search were set against experiments, mostly for small molecules on silicon and metals, r²SCAN+rVV10's energy from the gas was off by 0.38 eV on average (70% of their mean size), and too low in 16. Against seven measured activation energies of eliminations from silanes, halodisilanes and germanes in the gas, r²SCAN+rVV10 with zero-point terms was off by 0.18 eV on average (8%), and missed our mark on the changes between like reactions (0.28 eV off, or about 100% of their mean size). On those molecules ωB97M-V (7%) and CCSD(T) (5%) met our marks. The highest step of one atom's removal didn't predict the measured activation energies of eight whole etches of Si and SiO₂, and missed our mark. Three of those, all by halogens or their atoms, had a stage for which no path to a stable product was found, and the other five were off by 0.8 eV on average (about 80%). RPBE has no dispersion term, so can put a state that dispersion binds, as it does a large adsorbed molecule, far too high. The methods' agreement is therefore also counted without it. A value “on a cluster” is a hybrid's on the slab, corrected to the named method on a cluster that is cut from it, and so isn't independent of that hybrid's."}], "members": [{"member": "F₂", "note": "Its own record lists a doubt. A search for the etchant's first reaction there has a record of its own. It's to the lowest product found. The first search's product gives -6.64 eV in r²SCAN+rVV10.", "r²SCAN+rVV10": -6.91, "HSE06-D3(BJ)": -6.6, "rev-vdW-DF2": -6.48, "RPBE": -5.86, "ωB97M-V": -6.98}, {"member": "HF", "note": "Its own record lists a doubt.", "r²SCAN+rVV10": -0.32, "CCSD(T) on a cluster": -0.24, "HSE06-D3(BJ)": -0.08, "rev-vdW-DF2": -0.18, "RPBE": 0.15, "ωB97M-V": -0.31}], "agreement": {"margin": 0.03, "all methods but RPBE and CCSD(T) on a cluster": {"on_each_member's_sign": {"agree": 2, "disagree": 0}, "on_each_pair's_order": {"agree": 1, "disagree": 0}}, "all methods": {"on_each_member's_sign": {"agree": 1, "disagree": 1}, "on_each_pair's_order": {"agree": 1, "disagree": 0}}, "HSE06-D3(BJ) against r²SCAN+rVV10": {"on_each_member's_sign": {"agree": 2, "disagree": 0}, "on_each_pair's_order": {"agree": 1, "disagree": 0}, "mean_difference": 0.275, "mean_absolute_difference_as_percent_of_the_mean_size": 7.6, "mean_absolute_difference_in_changes_between_members_as_percent_of_their_mean_size": 1.1}, "rev-vdW-DF2 against r²SCAN+rVV10": {"on_each_member's_sign": {"agree": 2, "disagree": 0}, "on_each_pair's_order": {"agree": 1, "disagree": 0}, "mean_difference": 0.285, "mean_absolute_difference_as_percent_of_the_mean_size": 7.9, "mean_absolute_difference_in_changes_between_members_as_percent_of_their_mean_size": 4.4}, "ωB97M-V against r²SCAN+rVV10": {"on_each_member's_sign": {"agree": 2, "disagree": 0}, "on_each_pair's_order": {"agree": 1, "disagree": 0}, "mean_difference": -0.03, "mean_absolute_difference_as_percent_of_the_mean_size": 1.1, "mean_absolute_difference_in_changes_between_members_as_percent_of_their_mean_size": 1.2}, "RPBE against r²SCAN+rVV10": {"on_each_member's_sign": {"agree": 1, "disagree": 1}, "on_each_pair's_order": {"agree": 1, "disagree": 0}, "mean_difference": 0.76, "mean_absolute_difference_as_percent_of_the_mean_size": 21.0, "mean_absolute_difference_in_changes_between_members_as_percent_of_their_mean_size": 8.8}}}]}